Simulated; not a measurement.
{"fragment": "OH", "formula": "HO", "covered_by": "(EtCp)*, 3 in the cell, or 1.7 a nm²", "abbreviations": {"EtCp": "ethylcyclopentadienyl, C7H9"}, "face": "Rh(211)", "about": "Part of a network of reactions for the thermal atomic layer deposition of Rh on itself. The slab was cut from the crystal at rev-vdW-DF2's lattice (a = 3.811 Å), and is 8.4 Å thick, with its lowest 50% of atoms held. It has (111) terraces three atoms wide, between (100) steps. In rev-vdW-DF2's tests of this slab with Cl, CO and an adatom, a finer k-mesh than the energies' moved an energy of adsorption by up to 0.02 eV (1.3%), a wider cell (where the site was the same) by 0.006 eV (0.4%), and more held layers by 0.03 eV (1.7%), where the percentages are of those energies' mean size. The clean slab has no moment in rev-vdW-DF2, but r²SCAN+rVV10 has a magnetic state that is 2 meV an atom lower, which isn't used.", "method": "Plane-wave PAW DFT in our DFT code. rev-vdW-DF2 made the structures and vibrations, from starts that learned potentials proposed, and r²SCAN+rVV10, optB88-vdW and RPBE are single points on those structures. optB88-vdW is close kin to rev-vdW-DF2, so their agreement shows little. RPBE has no dispersion, so it binds large fragments too weakly, to the slab and to each other. A star marks what is adsorbed. Energies are electronic, with no zero-point energy unless they say so. PET-MAD ran with D3 dispersion. The slab is Rh120, with its lowest 60 atoms held, in a cell of 1.78 nm² by 25 Å, with a dipole correction. Its k-mesh is 2×2 shifted for structures and 2×2 shifted for energies, which are extrapolated from a Gaussian smearing of 0.2 eV. Each energy had a search for lower electronic states. rev-vdW-DF2's also tested for a magnet, and the other methods have spin only where it found one. In a bond or a structure the slab's atoms are marked (s) and the layer's (l), and z is from the slab's highest atom under the layer alone. Atoms count as bonded within 1.22 times the sum of their covalent radii plus 0.1 Å, and hollows of different stacking aren't told apart. Wavenumbers are with the slab held still, so by the reduced mass the stretch of a bond to one of its atoms is too low, by up to about half where that atom is much the lighter. The layer is held still too, so the stretch of a heavy atom's bond to one of its light atoms can be several times too low. The layer's copies are spectators, and whatever the equation names is added to them. Every structure has that same count, which stay whole on the slab but are arranged anew, and its energy is taken against the layer alone, as its own search arranged it, which needn't be the lowest way. What is added can squeeze the spectators into the rest of a small cell, which can cost more than on a wide face at this coverage. Only a metal atom that is added, bare or in a complex, may bond to spectators, and not if one of its ligands is their like. Any other bond to one counts as another species, and so as another step. Whether such a layer would form, or last at a process's temperature, isn't tested here.", "the_layer_alone_in_rev-vdW-DF2": {"copies_by_their_bonds": {"C to 1 Rh (×5)": 3}}, "known_errors": ["Against 9 binding energies of H, O and small molecules on Ru, Rh and Ir, derived from measurements, the mean absolute error was 0.33 eV (29% of the mean size) in rev-vdW-DF2, 0.49 (43%) in r²SCAN+rVV10, 0.33 (29%) in optB88-vdW and 0.29 (25%) in RPBE. In rev-vdW-DF2, all of them were too strong. RPBE's error is mostly that of NH₃ and two alkanes, which it binds too weakly or not at all. In rev-vdW-DF2, 7 differences between them of over 0.2 eV (0.61 on average) were 25% off, and 100% had the right sign. So rev-vdW-DF2 missed our pass mark (0.2 eV and 25%, with differences under 50% off and 85% right in sign). Trends between faces are barely tested. No measured case had a halogen, a precursor or a large ligand, or was on Mo or a compound.", "That check is of clean faces. Among spectators only two values were checked, water's binding among O on Ru and CO's barrier to burning among O on Rh (with 0.44 of a layer, against the measured 0.5), and the mean absolute error was 0.18 eV (20% of the mean size) in rev-vdW-DF2, 0.33 (37%) in r²SCAN+rVV10, 0.18 (21%) in optB88-vdW and 0.27 (30%) in RPBE. These are too few for a pass.", "A lower arrangement may exist. A fragment that is no step's reactant has seldom had such a start.", "Of 161 random states and tops on covered faces, a search twice as long from another seed found one lower by over 0.1 eV for 29 (18%), by 1.12 eV at most, and only a higher one for 25. It found one for 1 of the 2 that had none.", "In 14 random cases with no spin in the narrower cells, VASP's r²SCAN+rVV10 gave the saddles' heights over their two ends within 0.008 eV of this program's on average (1.0% of their mean size), and 0.04 eV at worst."], "search": "The learned potential PET-MAD relaxed 66 starts, and then 32 changes to the lowest. Some were set aside, as a spectator broke up (7 starts); it bonded to a spectator (4 starts). Another learned potential relaxed the lowest again. DFT relaxed 4 of the proposed structures.", "reaction": "H2O(g) → OH* + 0.5 H2(g)", "its_energy_eV": {"covered": {"rev-vdW-DF2": -0.57, "r²SCAN+rVV10": -0.69, "optB88-vdW": -0.62, "RPBE": -0.18, "range": "0.51 eV, 99% of their mean size (0.12 eV without RPBE)", "signs": "agree"}, "clean": {"rev-vdW-DF2": -0.58, "r²SCAN+rVV10": -0.7, "optB88-vdW": -0.62, "RPBE": -0.2}}, "rise_from_the_clean_face_eV": {"rev-vdW-DF2": 0.01, "r²SCAN+rVV10": 0.01, "optB88-vdW": 0.0, "RPBE": 0.02, "range": "0.02 eV, of values near zero (0.01 eV without RPBE)", "signs": "too near zero to tell"}, "in_rev-vdW-DF2": {"bonded": "O to 2 Rh", "bonded_on_the_clean_face": "O to 2 Rh", "bonds_to_the_slab_Å": {"O1–Rh(s)": [2.08, 2.08]}, "own_bonds_Å": {"O1–H2": 0.98}, "bader_charge_e": -0.45, "bader_charges_e": {"O1": -0.99, "H2": 0.54}, "work_function_eV": {"the_layer_alone": 3.95, "with_it": 3.99}, "wavenumbers_cm-1": "73 275 409 672 707 3580", "to_the_nearest_spectators_Å": ["H2–H(l) 3.28", "O1–H(l) 3.97", "H2–H(l) 4.57"], "structure_Å": "O1 0.00 0.00 1.49; H2 0.95 0.20 1.57; Rh(s) -0.74 1.22 -0.03; Rh(s) -0.20 -1.43 -0.02; H(l) 3.46 -1.89 1.82; H(l) -2.80 2.76 2.05; H(l) 1.82 4.69 1.60"}, "notes": ["Some of the clean face's values are from a cell of another width."], "run_times": ["a search for a fragment's layers with the learned potential PET-MAD (280 atoms): 9,642 s on 16 vCPUs (AMD EPYC).", "anneals by molecular dynamics, and relaxations with a learned potential, and not DFT (168 atoms): 119 s on one shared H100.", "relaxations with a learned potential, and not DFT, 2 runs (168 to 170 atoms): 2 s each on one shared H100.", "rev-vdW-DF2 relaxation of a slab in our DFT code, 9 runs (168 to 170 atoms): 374 to 2,782 s each on 16 vCPUs (AMD EPYC, Intel Xeon).", "rev-vdW-DF2 single point on a slab in our DFT code, with a search for lower electronic states, 4 runs (168 to 170 atoms): 90 to 859 s each on 16 vCPUs (AMD EPYC).", "a search for a fragment's poses with the learned potential PET-MAD (122 atoms): 163 s on 16 vCPUs (AMD EPYC).", "a search for a fragment's poses among spectators with the learned potential PET-MAD (170 atoms): 638 s on 16 vCPUs (AMD EPYC).", "r²SCAN+rVV10 single point on a slab in our DFT code, with a search for lower electronic states, 2 runs (168 to 170 atoms): 410 s each on 16 vCPUs (AMD EPYC, Intel Xeon).", "optB88-vdW single point on a slab in our DFT code, with a search for lower electronic states, 2 runs (168 to 170 atoms): 91 to 128 s each on 16 vCPUs (AMD EPYC, Intel Xeon).", "RPBE single point on a slab in our DFT code, with a search for lower electronic states, 2 runs (168 to 170 atoms): 115 to 163 s each on 16 vCPUs (Intel Xeon).", "rev-vdW-DF2 force constants of an adsorbate by finite differences in our DFT code (170 atoms): 571 s on 16 vCPUs (AMD EPYC)."]}